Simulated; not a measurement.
{"formula": "KLiGeO3", "space_group": "Cmcm", "property": "relaxed structure and formation energy", "method": {"name": "r²SCAN", "program": "dft", "known_error": "On oxides and halides in our tests, it missed measured formation enthalpies by 0.07 eV per atom and volumes by 1% on average. Its competing phases and elements may have used any of our builds. Put on one zero, their energies agreed within 0.13 meV per atom in nine of ten, but about one magnetic run in fifty ended in another state."}, "notes": ["A learned potential took the relaxation's first steps, and DFT finished it. No distortion of lower symmetry was looked for, except any that an order of spins or orbitals brings, so the crystal may be unstable against one.", "The hull is built from a list of measured and predicted phases of these elements, in the same method. Most of those were relaxed by a learned potential and then loosely by DFT, which in a few left the potential's cell as it was.", "A label such as O1 counts that element's sites, in the structure's order.", "The formation energy is relative to bcc K, bcc Li, diamond Ge and O₂ molecules.", "Our list of phases has no other structure of this formula, so none was compared.", "The gap in r²SCAN is typically 20 to 30% too narrow, by our tests."], "structure": {"cell": {"a": 5.444, "b": 10.071, "c": 5.258}, "sites": [["K", "4c", 0, 0.2298, 0.25], ["Li", "4c", 0, 0.9199, 0.25], ["Ge", "4c", 0, 0.557, 0.25], ["O", "4c", 0, 0.7288, 0.25], ["O", "8e", 0.2742, 0, 0]], "relaxed_in": "r²SCAN", "before_relaxation": {"source": "a calculated one from the Alexandria database", "space_group": "Cmcm", "cell": {"a": 5.522, "b": 10.303, "c": 5.329}, "sites": [["K", "4c", 0, 0.2317, 0.25], ["Li", "4c", 0, 0.9199, 0.25], ["Ge", "4c", 0, 0.5572, 0.25], ["O", "4c", 0, 0.7271, 0.25], ["O", "8e", 0.2738, 0, 0]]}}, "values": {"formation_energy_eV_per_atom": -1.995, "energy_above_hull_meV_per_atom": 38, "cohesive_energy_eV_per_atom": 4.47, "band_gap_eV": 4.25, "gap_is_direct": false, "least_direct_gap_eV": 4.3, "density_g_per_cm3": 3.84, "volume_Å3_per_atom": 12.01, "magnetic_order": "none", "dimensions_of_bonding": 3, "is_polar": false, "nearest_neighbours_Å": {"Ge–O": 1.73, "Li–O": 1.92, "K–O": 2.66}, "neighbours": {"K": "12 O (4 at 2.66 to 2.72 and 8 at 3.05 to 3.26 Å), 3 Li (2 at 3.03 and 1 at 3.12 Å) and 3 Ge (2 at 3.23 and 1 at 3.30 Å) [distorted KO₁₂ cuboctahedron]", "Li": "5 O (1 at 1.92 and 4 at 2.15 Å) [LiO₅ square pyramid]", "Ge": "5 O (1 at 1.73 and 4 at 1.89 Å) [GeO₅ square pyramid]", "O1": "1 Ge at 1.73 Å, 1 Li at 1.92 Å and 4 K (2 at 2.66 and 2 at 2.72 Å)", "O2": "2 Ge at 1.89 Å (99° apart), 2 Li at 2.15 Å and 4 K (2 at 3.05 and 2 at 3.26 Å)"}, "shortest_distances_of_other_pairs_Å": {"Ge–Ge": 2.87, "Li–Ge": 3.05, "Li–Li": 3.08, "K–K": 3.81}, "lowest_mixture_of_other_formulas": [{"formula": "K2GeO3", "space_group": "Cmce", "share_of_atoms": 0.5, "formation_energy_eV_per_atom": -1.932, "structure_is_by_analogy": true}, {"formula": "Li2GeO3", "space_group": "C2/c", "share_of_atoms": 0.5, "formation_energy_eV_per_atom": -2.133, "structure_is_by_analogy": true}], "energy_above_that_mixture_meV_per_atom": 38}, "notes_on_the_results": {"notes": ["Through its 5 O, Li shares edges with 2 Li and 2 Ge, and corners with 5 Ge. Through its 5 O, Ge shares edges with 2 Li and 2 Ge, and corners with 5 Li. That count leaves out K.", "The Li₂GeO₃ in the mixture lies 5 meV per atom below a measured form, which is in space group Cmc2_1 (COD 8103600).", "No moments survive from a start with parallel spins.", "The band gap is indirect, from a point near k = (0.56, 0, 0) to Γ. The least direct gap lies at Γ. Here k is in the reciprocal axes of the conventional cell."]}, "run_times": {"relaxation_and_ground_state": ["The learned potential PET-MAD, first guess at the structure, which DFT may not use (12 atoms): 10 s on 4 vCPUs (Intel Xeon).", "r²SCAN single point, 2 runs (12 atoms): 13 s (72 k-points, spin-polarised) and 15 s (256 k-points) on 4 vCPUs (Intel Xeon).", "r²SCAN relaxation (12 atoms, 72 k-points, 5 steps): 17 s on 4 vCPUs (Intel Xeon).", "r²SCAN single point with band energies, 2 runs (12 atoms, 72 k-points): 9 s (bands at 11 k-points) and 14 s (bands at 91 k-points) on 4 vCPUs (Intel Xeon).", "Together these used 5.2 vCPU-minutes."]}}